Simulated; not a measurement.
{"formula": "Ca2AlNbO6", "space_group": "I4/m", "property": "effective masses", "method": {"name": "r²SCAN without spin–orbit coupling or phonons, as the bare bands' conductivity masses, averaged over each edge's carriers at 300 K", "program": "The DFT code and BoltzTraP2 26.3.1", "known_error": "In our tests against HSE06 with spin–orbit coupling, r²SCAN's mean masses were 8% off for the electrons of 12 semiconductors and 13% off for the holes of nine, which were mostly too light."}, "notes": ["A carrier's mass is the harmonic mean over directions.", "The distance to the next band is the least at one k-point, among the states within 0.1 eV of the edge.", "Coordinates of k are in the reciprocal axes of the conventional cell.", "The remaining notes are on the crystal's structure and ground state.", "In a wide-gap oxide of Ti, V, Nb, Ta, Mo or W, the gap in r²SCAN is typically 0 to 15% below the measured edge of absorption, by our tests."], "structure": {"cell": {"a": 5.359, "c": 7.725}, "sites": [["Ca", "4d", 0, 0.5, 0.25], ["Al", "2a", 0, 0, 0], ["Nb", "2b", 0, 0, 0.5], ["O", "4e", 0, 0, 0.2447], ["O", "8h", 0.1911, 0.2988, 0]], "relaxed_in": "r²SCAN", "starting_structure": "a calculated one, made by putting other elements into a structure from the Materials Project or the Crystallography Open Database and relaxing it with the learned potential PET-OMat"}, "values": {"electron_mass_mₑ": 1.5, "electron_masses_by_direction_mₑ": {"in the ab plane": 1.9, "along c": 1.1}, "electron_density_of_states_mass_mₑ": 3.9, "effective_density_of_conduction_states_at_300_K_per_cm3": 1.9e+20, "conduction_bottom_at": "Γ", "distance_to_the_next_conduction_band_eV": 0.0, "hole_mass_mₑ": 2.0, "hole_masses_by_direction_mₑ": {"in the ab plane": 3.0, "along c": 1.2}, "hole_density_of_states_mass_mₑ": 7.5, "effective_density_of_valence_states_at_300_K_per_cm3": 5.1e+20, "valence_top_at": "near k = (0.3, 0.3, 0)", "distance_to_the_next_valence_band_eV": 0.0}, "ground_state": {"method": "r²SCAN", "program": "dft", "energy_above_hull_meV_per_atom": 15, "magnetic_order": "none"}, "notes_on_the_results": {"notes": ["Two bands meet at the conduction bottom, to within 5 meV.", "The remaining notes are on the crystal's structure and ground state.", "The crystal lies 15 meV per atom above another structure of this formula, one from Alexandria in space group P2_1/c."]}, "run_times": {"this_property": ["r²SCAN single point with band energies, 2 runs (10 atoms, 75 k-points): 6 s (bands at 1 k-point) and 9 s (bands at 78 k-points) on 4 vCPUs (AMD EPYC).", "r²SCAN single point with band energies, 4 runs (10 atoms, 75 k-points): from 7 s (bands at 263 k-points) to 9 s (bands at 320 k-points) on 16 vCPUs (AMD EPYC), summing to 32 s.", "BoltzTraP2, band interpolation and Boltzmann transport (10 atoms, 7 bands, 595 irreducible k-points): 10 s on 4 vCPUs (AMD EPYC).", "Together these used 10 vCPU-minutes."]}}